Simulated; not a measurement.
{"formula": "Mg4SnGe", "space_group": "R-3m", "property": "electronic permittivity and Born charges", "method": {"name": "HSE06 perturbation theory, with the ions held, on the structure from r²SCAN", "program": "dft", "known_error": "In our tests of HSE06 on 19 crystals without moments, the electronic permittivity was typically 2% from the measured one, and at worst 35% too low."}, "notes": ["The indices and the reflectance, at normal incidence, hold well below the gap and above the vibrations, and the polarisability is by Clausius and Mossotti's relation. A single permittivity is a mean over directions, and the single index and the reflectance follow from the mean electronic permittivity. The principal indices are listed lowest first, and the birefringence is their spread.", "Tensors have x along a and y in the plane of a and b, and a Born tensor is that of the atom at its site's listed position, with a row for each direction of the field. An element's sites are numbered in the structure's order.", "The structure's stability wasn't tested in HSE06.", "The remaining notes are on the crystal's structure and ground state.", "With spin–orbit coupling a gap in r²SCAN is usually too narrow, so it needn't be nearer the real one than the gap without."], "caution": "Some of these results are doubtful; see the notes after them.", "structure": {"cell": {"a": 4.647, "c": 22.73}, "sites": [["Mg", "6c", 0, 0, 0.1279], ["Mg", "6c", 0, 0, 0.3785], ["Sn", "3a", 0, 0, 0], ["Ge", "3b", 0, 0, 0.5]], "relaxed_in": "r²SCAN", "starting_structure": "a calculated one from the Alexandria database"}, "values": {"electronic_permittivity": 14.9, "refractive_index": 3.86, "principal_refractive_indices": [3.848, 3.848, 3.87], "birefringence": 0.022, "reflectance_below_the_gap": 0.346, "electronic_polarisability_Å3_per_formula_unit": 27.8, "electronic_permittivity_tensor": [[14.8, 0, 0], [0, 14.8, 0], [0, 0, 15.0]], "born_charges_e": [{"site": "Mg1", "mean": 1.92, "tensor": [[1.93, 0, 0], [0, 1.93, 0], [0, 0, 1.92]]}, {"site": "Mg2", "mean": 1.83}, {"site": "Sn", "mean": -3.73, "tensor": [[-3.64, 0, 0], [0, -3.64, 0], [0, 0, -3.91]]}, {"site": "Ge", "mean": -3.78, "tensor": [[-3.88, 0, 0], [0, -3.88, 0], [0, 0, -3.58]]}]}, "ground_state": {"method": "r²SCAN", "program": "dft", "energy_above_hull_meV_per_atom": 18, "magnetic_order": "none"}, "notes_on_the_results": {"notes": ["Those differ slightly, which adds to the error of any difference between the runs, and can by itself fail a check.", "The field's first k-mesh was too coarse, so HSE06's response is from a finer one.", "Where the gap without exact exchange is narrow or closed, as it is here, HSE06's electronic permittivity can be far off.", "Spin–orbit coupling more than halves the gap in r²SCAN, so these values, which leave it out, may be far off.", "The remaining notes are on the crystal's structure and ground state.", "In r²SCAN, a gap as narrow as this crystal's is often half the real one, or less."]}, "run_times": {"this_property": ["HSE06 single point (6 atoms, 64 k-points): 9 s on 16 vCPUs (Intel Xeon).", "HSE06 DFPT permittivity and Born charges with their ground state (6 atoms, 64 k-points): 5.2 min on 16 vCPUs (Intel Xeon).", "HSE06 DFPT permittivity and Born charges with their ground state (6 atoms, 256 k-points, 2,048-point k-mesh for the field's response in a reduced basis, 3×3×3 k-mesh for the exact exchange in that response): 21 min on 32 vCPUs (Intel Xeon).", "r²SCAN DFPT permittivity and Born charges with their ground state (6 atoms, 64 k-points): 75 s on 4 vCPUs (Intel Xeon).", "r²SCAN DFPT permittivity and Born charges with their ground state (6 atoms, 256 k-points, further k-points of its own for the field's response): 67 s on 16 vCPUs (Intel Xeon).", "Together these used 13 vCPU-hours."]}}